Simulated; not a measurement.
{"formula": "GeTeSe", "space_group": "P1", "property": "infrared spectrum", "method": {"name": "r²SCAN+rVV10, from the harmonic vibrations at Γ and the Born charges, with the response to a field in r²SCAN", "program": "our DFT code", "known_error": "In our tests of r²SCAN on 200 measured infrared and Raman lines of 41 crystals, half of the frequencies were within 1.6% and nine in ten within 7%, soft ones worst, but no intensity was compared with a measurement."}, "notes": ["By symmetry, the optical modes are 15A, seen in both Raman and infrared spectra.", "Only a few kinds of bond are examined in naming a mode's motion, so it may also stretch others.", "The lines are at their harmonic, transverse frequencies. Stability away from Γ wasn't calculated. Intensities are areas, averaged over directions and for a mole of the formula as it's written. A relative one has the largest as 100. Only the main shares of the kinetic energy are given.", "The values leave out spin–orbit coupling."], "caution": "The crystal's structure or ground state is in some doubt; see the notes after the results.", "structure": {"cell": {"a": 3.849, "b": 6.477, "c": 7.692, "alpha": 97.2, "beta": 102.47, "gamma": 90.5}, "sites": [["Ge", "1a", 0, 0, 0], ["Ge", "1a", 0.1528, 0.5751, 0.292], ["Te", "1a", 0.0392, 0.1877, 0.3216], ["Te", "1a", 0.4128, 0.1046, 0.8005], ["Se", "1a", 0.02, 0.6314, 0.9882], ["Se", "1a", 0.7349, 0.7234, 0.4626]], "relaxed_in": "r²SCAN+rVV10", "starting_structure": "a calculated one from the Alexandria database"}, "values": {"infrared_active_lines": 15, "strongest_line_cm-1": 202, "its_intensity_km_per_mol": 129, "total_intensity_km_per_mol": 440, "highest_polar_longitudinal_frequency_cm-1": 296, "lines": [{"frequency_cm-1": 38, "symmetry": "A", "relative_intensity": 0, "raman_active": true, "kinetic_energy": "Se 69%, Te 30%"}, {"frequency_cm-1": 39, "symmetry": "A", "relative_intensity": 6, "raman_active": true, "kinetic_energy": "Te 42%, Se 38%, Ge 20%"}, {"frequency_cm-1": 47, "symmetry": "A", "relative_intensity": 1, "raman_active": true, "kinetic_energy": "Te 52%, Ge 29%, Se 19%"}, {"frequency_cm-1": 55, "symmetry": "A", "relative_intensity": 2, "raman_active": true, "kinetic_energy": "Te 46%, Se 33%, Ge 22%"}, {"frequency_cm-1": 64, "symmetry": "A", "relative_intensity": 1, "raman_active": true, "kinetic_energy": "Te 53%, Se 34%"}, {"frequency_cm-1": 94, "symmetry": "A", "relative_intensity": 11, "raman_active": true, "kinetic_energy": "Se 48%, Ge 30%, Te 22%"}, {"frequency_cm-1": 109, "symmetry": "A", "relative_intensity": 7, "raman_active": true, "kinetic_energy": "Te 55%, Se 28%, Ge 17%"}, {"frequency_cm-1": 152, "symmetry": "A", "relative_intensity": 1, "raman_active": true, "kinetic_energy": "Te 62%, Se 32%"}, {"frequency_cm-1": 176, "symmetry": "A", "relative_intensity": 7, "raman_active": true, "kinetic_energy": "Se 66%, Te 24%"}, {"frequency_cm-1": 202, "symmetry": "A", "relative_intensity": 100, "raman_active": true, "kinetic_energy": "Ge 63%, Te 32%"}, {"frequency_cm-1": 210, "symmetry": "A", "relative_intensity": 48, "raman_active": true, "kinetic_energy": "Ge 52%, Se 43%", "motion": "stretches Ge–Se"}, {"frequency_cm-1": 241, "symmetry": "A", "relative_intensity": 58, "raman_active": true, "kinetic_energy": "Ge 61%, Se 25%"}, {"frequency_cm-1": 253, "symmetry": "A", "relative_intensity": 29, "raman_active": true, "kinetic_energy": "Ge 63%, Se 24%", "motion": "stretches Ge–Se"}, {"frequency_cm-1": 265, "symmetry": "A", "relative_intensity": 47, "raman_active": true, "kinetic_energy": "Ge 70%, Se 16%", "motion": "stretches Ge–Se"}, {"frequency_cm-1": 293, "symmetry": "A", "relative_intensity": 23, "raman_active": true, "kinetic_energy": "Ge 65%, Se 34%", "motion": "stretches Ge–Se"}]}, "ground_state": {"method": "r²SCAN+rVV10", "program": "our DFT code", "energy_above_hull_meV_per_atom": 72, "magnetic_order": "none"}, "repeats": [{"of": "the infrared spectrum", "report": ["The force constants were calculated again, by displacements in VASP with r²SCAN+rVV10, on the first calculation's structure, with no atom relaxed again. The highest mode lies at 294 cm⁻¹. The line at 202 cm⁻¹ moves to 204. The strengths weren't repeated, so the choice of the strongest line is the first calculation's. In r²SCAN+rVV10 the least direct gap is only 0.61 eV, and under 1 eV VASP's response needs more k-points than we give it time for.", "A value that rests on strengths which weren't repeated (here the strength of the strongest infrared line; the strength per volume of all the infrared lines; the share of the strongest infrared line in the strength of all) isn't checked by this."], "run_times": {"this_calculation": ["Our DFT code, r²SCAN+rVV10 finite-difference Γ-point phonons with their ground state (6 atoms, 840 k-points): 16 min on 16 vCPUs (Intel Xeon)."]}}], "notes_on_the_results": {"notes": ["The Born charges, as means over directions and each element's atoms, are 2.49 for Ge, −1.11 for Te and −1.38 for Se. A line's dipole needn't follow from the mean Born charges, since their principal values run from 1.47 to 3.50 for Ge, from −2.45 to −0.06 for Te and from −2.88 to −0.14 for Se.", "The remaining notes are on the crystal's structure and ground state.", "In r²SCAN+rVV10, a gap as narrow as this crystal's is often half the real one, or less."]}, "run_times": {"this_property": ["Our DFT code, r²SCAN+rVV10 finite-difference Γ-point phonons with their ground state (6 atoms, 224 k-points): 4.8 min on 16 vCPUs (Intel Xeon).", "Our DFT code, r²SCAN DFPT permittivity and Born charges with their ground state (6 atoms, 224 k-points, further k-points of its own for the field's response): 3.2 min on 16 vCPUs (Intel Xeon).", "Together these used 2.2 vCPU-hours."]}}